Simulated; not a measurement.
{"formula": "CaRhF5", "space_group": "C2/c", "property": "Seebeck coefficient against doping and temperature", "of": {"carriers": "electrons"}, "method": {"name": "Boltzmann equation at a constant relaxation time, on HSE06's bands with spin–orbit coupling, as our own script fitted them to its levels and r²SCAN's", "program": "The DFT code and BoltzTraP2 26.3.1", "known_error": "In our only tests with gaps over 1 eV in r²SCAN, on three oxides and TiCoSb, whose gaps reach 2.2 eV, it fell short of all 14 measured coefficients, typically by a third."}, "notes": ["BoltzTraP2 interpolated the bands from 504 k-points that symmetry leaves distinct, and misses further points near the edges by about 1 meV.", "Each mass is that of one parabolic band with as many electrons and the same conductivity or Seebeck coefficient.", "While one sign of carrier conducts, the coefficient depends on how the relaxation time changes with energy, and not on its length. The second set of values has scattering in proportion to the density of states, which in doped crystals missed measurements by more, nearly always falling short, and sometimes had the wrong sign.", "Doping only moves the Fermi level in the static crystal's bands, which is crude at 10²¹ per cm³. Phonon drag and polarons are left out, and whether the crystal can be so doped or so heated isn't calculated.", "The remaining notes are on the crystal's structure and ground state.", "In our tests on compounds of Rh, Ir, Pd, Pt or Au with oxygen or a halogen, the gap in r²SCAN was typically 30 to 50% narrower than HSE06's, which may itself be too wide."], "caution": "Some of these results are doubtful; see the notes after them.", "values": {"net_doping_per_cm3": [1e+18, 1e+19, 1e+20, 1e+21], "seebeck_coefficient_microvolt_per_K": {"300 K": [-697, -499, -303, -117], "600 K": [-757, -558, -360, -160], "900 K": [-782, -584, -385, -184]}, "seebeck_coefficient_with_scattering_by_density_of_states_microvolt_per_K": {"300 K": [-653, -456, -268, -129], "600 K": [-772, -574, -378, -193], "900 K": [-815, -617, -419, -222]}, "seebeck_coefficient_by_axis_microvolt_per_K": {"best conducting": {"300 K": [-703, -504, -308, -121], "600 K": [-761, -563, -364, -164], "900 K": [-785, -587, -388, -186]}, "second": {"300 K": [-647, -449, -251, -46], "600 K": [-688, -489, -290, -81], "900 K": [-710, -511, -312, -106]}, "third": {"300 K": [-627, -429, -234, -54], "600 K": [-685, -486, -288, -85], "900 K": [-714, -516, -318, -117]}}, "conductivity_over_relaxation_time_1e18_per_ohm_m_s": {"300 K": [0.018, 0.18, 1.8, 18], "600 K": [0.018, 0.18, 1.8, 17], "900 K": [0.017, 0.17, 1.7, 17]}, "conductivity_over_relaxation_time_by_axis_1e18_per_ohm_m_s": {"best conducting": {"300 K": [0.05, 0.5, 5.0, 50], "600 K": [0.05, 0.5, 5.0, 50], "900 K": [0.049, 0.49, 4.9, 49]}, "second": {"300 K": [0.004, 0.04, 0.38, 2.4], "600 K": [0.0023, 0.023, 0.23, 1.6], "900 K": [0.0016, 0.016, 0.16, 1.2]}, "third": {"300 K": [0.00097, 0.0097, 0.089, 0.5], "600 K": [0.00052, 0.0052, 0.05, 0.35], "900 K": [0.00037, 0.0036, 0.035, 0.27]}}, "fermi_level_above_the_conduction_band_bottom_eV": {"300 K": [-0.14, -0.08, -0.02, 0.07], "600 K": [-0.34, -0.22, -0.1, 0.05], "900 K": [-0.54, -0.37, -0.18, 0.02]}, "conductivity_mass_in_electron_masses": {"300 K": [1.5, 1.5, 1.5, 1.6], "600 K": [1.6, 1.6, 1.6, 1.6], "900 K": [1.6, 1.6, 1.6, 1.7]}, "seebeck_mass_in_electron_masses": {"300 K": [4.9, 4.9, 4.8, 4.4], "600 K": [3.8, 3.8, 3.8, 3.4], "900 K": [3.1, 3.1, 3.1, 2.8]}, "highest_power_factor_over_relaxation_time_1e10_W_per_m_K2_s": {"300 K": 26, "600 K": 45, "900 K": 57}, "doping_at_that_power_factor_per_cm3": {"300 K": 6e+20, "600 K": 8e+20, "900 K": 1e+21}, "seebeck_coefficient_at_that_power_factor_microvolt_per_K": {"300 K": -162, "600 K": -177, "900 K": -184}, "gap_of_these_bands_eV": 3.11}, "structure": {"cell": {"a": 9.096, "b": 6.588, "c": 7.59, "beta": 114.59}, "sites": [["Ca", "4e", 0, 0.459, 0.25], ["Rh", "4a", 0, 0, 0], ["F", "4e", 0, 0.0925, 0.25], ["F", "8f", 0.0124, 0.2981, 0.9713], ["F", "8f", 0.2356, 0.0254, 0.6226]], "relaxed_in": "r²SCAN", "starting_structure": "a calculated one from the Alexandria database"}, "ground_state": {"method": "r²SCAN", "program": "dft", "energy_above_hull_meV_per_atom": 33, "magnetic_order": "none"}, "notes_on_the_results": {"notes": ["The bands are r²SCAN's, corrected by a fit to HSE06's own levels at 38 k-points. Near the edges the fit misses a point that is left out of it by about 1 meV, on average.", "The bands have a gap of 3.11 eV, against a gap of 1.26 eV in r²SCAN with spin–orbit coupling.", "Within 0.3 eV of their bottom, the conduction bands have minima at the zone-boundary point k = (1, 0, 0) (one valley) and at Γ (one valley, 0.01 eV higher). Here k is in the reciprocal axes of the conventional cell. Valleys with a barrier of under 15 meV between them count as one.", "The values without an axis are for grains of all orientations side by side. In so low a symmetry the axes are the conductivity's principal ones, which are found anew at each doping and temperature. It can conduct under 5% as well along the second and along the third as it does at best, so the coefficient there is of little use.", "The highest power factor is sought among the dopings of 10¹⁷ to 10²¹ per cm³ that give the coefficient the carriers' own sign, and leave the Fermi level within 0.5 eV of the gap. At 900 K it is still rising at one of those limits."]}, "run_times": {"this_property": ["r²SCAN+SOC single point with band energies, 8 runs (14 atoms, 48 k-points): from 7 s (bands at 8 k-points) to 62 s (bands at 107 k-points) on 16 vCPUs, summing to 3.5 min.", "Gaussian-process model of a hybrid's correction to the bands, 3 runs: 2 to 4 s each on 4 vCPUs (Intel Xeon), summing to 8 s.", "HSE06+SOC single point with band energies, 2 runs (14 atoms, 18 k-points, light settings): 54 s (bands at 12 k-points) and 2.5 min (bands at 18 k-points) on 16 vCPUs.", "BoltzTraP2, band interpolation and Boltzmann transport (14 atoms, 8 bands, 504 irreducible k-points): 6 s on 4 vCPUs (Intel Xeon).", "BoltzTraP2, band interpolation and search for valleys (14 atoms, 8 bands, 504 irreducible k-points): 4 s on 4 vCPUs (Intel Xeon).", "Together these used 1.8 vCPU-hours."]}}